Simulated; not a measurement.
{"formula": "BiFeO3", "space_group": "C2/c", "property": "effective masses", "method": {"name": "r²SCAN+U without spin–orbit coupling or phonons, as the bare bands' conductivity masses, averaged over each edge's carriers at 300 K", "program": "The DFT code and BoltzTraP2 26.3.1"}, "notes": ["A carrier's mass is the harmonic mean over directions.", "The distance to the next band is the least at one k-point, among the states within 0.1 eV of the edge.", "A density-of-states mass is that of one band with both spins which would hold as many carriers.", "Spin–orbit coupling on its heavy atoms can change the masses markedly.", "The moments are held in their order, which a real crystal may have lost at 300 K. Another order, even of nearly the same energy, can halve or double a heavy mass.", "These masses can depend strongly on the U, and with the same U two codes differed by a quarter in one of our tests. Real carriers in such a crystal may hop as small polarons, which are left out.", "Coordinates of k are in the reciprocal axes of the conventional cell.", "The remaining notes are on the crystal's structure and ground state.", "In our tests on oxides, the gap in r²SCAN with a U missed measured ones by 0.5 eV on average, and was about as often too wide as too narrow.", "With spin–orbit coupling a gap in r²SCAN+U is usually too narrow, so it needn't be nearer the real one than the gap without.", "r²SCAN+U can choose the wrong magnetic order, or give one to a crystal that really has none."], "caution": "Some of these results are doubtful; see the notes after them.", "structure": {"cell": {"a": 9.579, "b": 5.626, "c": 9.733, "beta": 108.57}, "sites": [["Bi", "8f", 0.1338, 0.1976, 0.6324], ["Fe", "4c", 0.25, 0.25, 0], ["Fe", "4e", 0, 0.2482, 0.25], ["O", "8f", 0.0857, 0.1904, 0.0866], ["O", "8f", 0.1457, 0.0303, 0.8408], ["O", "8f", 0.154, 0.4668, 0.3671]], "relaxed_in": "r²SCAN+U (U = 2.5 eV on Fe)", "starting_structure": "a calculated one from the Alexandria database"}, "values": {"electron_mass_mₑ": 3.1, "electron_masses_by_direction_mₑ": {"at 20° from c": 2.7, "along b": 2.7, "at 20° from the normal to the bc plane": 4.5}, "electron_density_of_states_mass_mₑ": 3.4, "effective_density_of_conduction_states_at_300_K_per_cm3": 1.6e+20, "conduction_bottom_at": "zone-boundary point k = (0.5, 0.5, −0.5)", "distance_to_the_next_conduction_band_of_its_spin_eV": 0.01, "distance_to_the_conduction_bottom_of_the_other_spin_eV": 0.06, "hole_mass_mₑ": 2.0, "hole_masses_by_direction_mₑ": {"at 8° from the normal to the ab plane": 1.2, "at 8° from a": 2.7, "along b": 4.2}, "hole_density_of_states_mass_mₑ": 5.1, "effective_density_of_valence_states_at_300_K_per_cm3": 2.9e+20, "valence_top_at": "near k = (0.17, 0.3, −0.46)", "distance_to_the_next_valence_band_of_its_spin_eV": 0.0, "distance_to_the_valence_top_of_the_other_spin_eV": 0.03}, "ground_state": {"method": "r²SCAN+U", "program": "dft", "energy_above_hull_meV_per_atom": 14, "magnetic_order": "ferrimagnetic"}, "notes_on_the_results": {"notes": ["HSE06 puts the conduction bottom at zone-boundary point k = (1, 0, 0), so the electrons' masses may differ from these.", "The remaining notes are on the crystal's structure and ground state.", "Another structure of this formula, a measured one (COD 2102909) in space group R3c, lies 11 meV per atom below the crystal.", "Its opposed Fe moments are equal, as in an antiferromagnet, and it counts as ferrimagnetic only because no symmetry relates their sites."], "on_the_method": {"known_error": "We have no test on magnets or on bands as narrow as its electrons', whose masses depend strongly on the functional and the U, and whose real carriers often hop as small polarons."}}, "run_times": {"this_property": ["r²SCAN+U single point with band energies, 6 runs (20 atoms, 192 k-points, spin-polarised): from 17 s (bands at 1 k-point) to 86 s (bands at 320 k-points) on 16 vCPUs (AMD EPYC), summing to 5.0 min.", "BoltzTraP2, band interpolation and Boltzmann transport (20 atoms, 22 bands, 586 irreducible k-points): 15 s on 4 vCPUs (AMD EPYC).", "Together these used 82 vCPU-minutes."]}}